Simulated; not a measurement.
{"formula": "Li3(TeO3)(OH)", "space_group": "P2_1/m", "property": "lattice thermal conductivity", "of": {"temperature_K": 600}, "method": {"name": "the phonons' Boltzmann equation with three-phonon, four-phonon and isotope scattering, and wave-like tunnelling between branches, on forces from r²SCAN+rVV10", "program": "The DFT code, phono3py 4.13 and FourPhonon 1.3, with our own scripts for the force constants", "known_error": "In our tests near 300 K, some in PBEsol, crystals that were too anharmonic for this method or had imaginary modes came out at 0.3 to 4 times the measured value."}, "notes": ["An element's sites are numbered in the order in which the structure lists them.", "Wavevectors q are in the reciprocal axes of the conventional cell.", "The values leave out spin–orbit coupling.", "The remaining notes are on the crystal's structure and ground state.", "The gap in r²SCAN+rVV10 is typically 20 to 30% too narrow, by our tests."], "caution": "Some of these results are doubtful; see the notes after them.", "values": {"conductivity_W_per_m_K": null}, "structure": {"cell": {"a": 5.388, "b": 6.299, "c": 6.55, "beta": 113.53}, "sites": [["Li", "2e", 0.2195, 0.25, 0.1508], ["Li", "4f", 0.2468, 0.5165, 0.8433], ["H", "2e", 0.0411, 0.25, 0.458], ["Te", "2e", 0.6728, 0.25, 0.6744], ["O", "2e", 0.0505, 0.25, 0.8144], ["O", "2e", 0.9806, 0.25, 0.2984], ["O", "4f", 0.4032, 0.5257, 0.1735]], "relaxed_in": "r²SCAN+rVV10", "starting_structure": "a measured one from the Crystallography Open Database"}, "ground_state": {"method": "r²SCAN+rVV10", "program": "dft", "energy_above_hull_meV_per_atom": 0, "magnetic_order": "none"}, "notes_on_the_results": {"notes": ["The conductivity isn't settled, since in displacements as large as thermal motion's at 600 K the cubic forces are 30.8% of the harmonic ones, and we trust force constants of the lattice at rest only up to 30%. The fitted force constants give no imaginary phonon.", "The calculation gives its phonons a mean width of 30.1% of their frequencies, counting none as over 100%, which is too wide for the method, whose limit is 8%. That width may be the method's error, since the crystal has stiff bonds, with phonons up to 3779 cm⁻¹, and where such bonds swing, as in a molecular ion, this method can overstate four-phonon scattering. Without four-phonon scattering, whose calculated rates are unsure once they are so high, the mean width would be 4.3%. Much of the heat would pass by tunnelling between modes, which this method overestimates in a crystal of weakly bound layers, chains or molecules. The solution itself came to 2.03 W/(m K), as a mean over directions. That and the figures below may be far off, and count as no values. In our tests, crystals that were too anharmonic mostly came out at 0.4 to 0.9 times their measured conductivities, but CuI at 4 times. The force constants were fitted to the forces in 78 randomly displaced supercells, with Born charges found by perturbation theory with r²SCAN.", "By direction, the solution came to 2.13 W/(m K) along a, 2.12 along b and 1.87 along c, and its principal values are 1.83, 2.12 and 2.13. The lowest lies 2° from the normal to a and b. The lowest isn't settled, since much of it is tunnelling between modes, which this method overestimates across weakly bound layers or chains.", "The heat capacity is 3.22 MJ/(m³ K). In displacements as large as classical thermal motion's, the cubic forces are 31% of the harmonic ones. The strongest bonds set that figure, which says little of a loosely held atom. Over all the modes, most of which carry little heat, the phonons' widths are on average 30.1% of their frequencies, and would be 4.3% without four-phonon scattering. Four-phonon collisions make 45% of the scattering of those that carry the heat.", "Half of the heat is carried by phonons below 52 cm⁻¹, and nine tenths below 220, in a spectrum that reaches 3779 and whose widest gap runs from 816 to 3776. Half is carried by free paths of over 7.3 nm, in modes that hold 0.65% of the heat capacity. Half is carried by phonons that are faster than 2.4 km/s, and half by those that live longer than 2.7 ps. These medians follow whichever modes still carry the heat, so more scattering can raise them.", "By frequency, in steps of 50 cm⁻¹ from zero, the shares of the heat are 48, 27, 8, 5, 5 and 3%, with 4% above 300. By branch, counted from the lowest at each wavevector, the first 6 carry 16, 28, 28, 3, 3 and 2%, and the other 48 together 20%.", "These are the 8 modes with the largest shares of the heat on this mesh of 441 wavevectors, each with its number of equivalent wavevectors, its frequency, speed and lifetime, and their joint share: branch 3 at q = (1/9, 0, 0), ×2, 36 cm⁻¹, 5.0 km/s, 11 ps, 4.3%; branch 2 at q = (1/9, 1/7, 0), ×4, 30 cm⁻¹, 2.8 km/s, 15 ps, 3.1%; branch 3 at q = (1/9, 0, −1/7), ×2, 38 cm⁻¹, 4.8 km/s, 8.0 ps, 3.0%; branch 3 at q = (0, 1/7, 0), ×2, 38 cm⁻¹, 4.8 km/s, 7.7 ps, 3.0%; branch 2 at q = (1/9, 0, 0), ×2, 22 cm⁻¹, 2.9 km/s, 22 ps, 2.8%; branch 3 at q = (0, 1/7, 1/7), ×4, 47 cm⁻¹, 4.1 km/s, 5.6 ps, 2.6%; branch 3 at q = (1/9, 1/7, 0), ×4, 53 cm⁻¹, 4.5 km/s, 4.5 ps, 2.5%; branch 2 at q = (0, 1/7, 0), ×2, 23 cm⁻¹, 3.0 km/s, 13 ps, 1.9%. The modes nearest Γ also stand for the longer waves that the mesh misses, so their shares, and those of the lowest frequencies, depend on the mesh. The four-phonon rates are sampled at random, so the lifetime and share of a mode that is scattered mostly that way can be far off.", "It would be 60% higher without four-phonon scattering, the same with one isotope of each element, and the same by relaxation times, which treat every collision as resisting the flow. Tunnelling between modes gives 48% of it, or 0.98 W/(m K), which is left out of the shares of the heat above. Our own correction for the longest sound waves, which phono3py's mesh samples poorly, gives 8% of the conductivity. In grains of 100 nm, whose walls scatter every phonon, it is 1.88 W/(m K), or 93% as much. That includes 0.98 W/(m K) of tunnelling, which was calculated again with the walls' scattering added to the modes' widths. Of the heat in those grains, tunnelling aside, half is carried below 57 cm⁻¹ and nine tenths below 226, and the lowest three branches carry 67%. Tunnelling isn't calculated again for the mean values without four-phonon scattering and with one isotope of each element, but is held at 0.98 W/(m K).", "By the fitted force constants, the lowest optical mode at Γ is 94 cm⁻¹, moving the atoms mostly along a, with 73% of its kinetic energy on Te and 23% on O (11% on O3); and the lowest mode of the waves that double the cell, at q = (0, 0, 1/2), is 41 cm⁻¹, moving the atoms mostly along a, with 62% of its kinetic energy on Te and 29% on O (15% on O3). A mode can be low because its atoms are heavy, so these shares needn't show which atom is held most loosely.", "At 600 K its phonons are strongly damped. Heat then also shifts their frequencies, which is left out, and can change the value by a third or more. The widths and the four-phonon share may be too high, and the conductivity too low, since the crystal has stiff bonds, with phonons up to 3779 cm⁻¹, and where such bonds swing, as in a molecular ion, this method can overstate four-phonon scattering. Hydrogen's zero-point motion is large, and its effect on the force constants is left out. In our test, r²SCAN gave LiH 1.5 times its measured conductivity, and NaH 3 times a pressed pellet's.", "A separate calculation of its harmonic spectrum, by frozen waves, found no imaginary mode at its own wavevectors."]}, "run_times": {"this_property": ["Drawing of randomly displaced supercells: 3 s on 4 vCPUs (AMD EPYC).", "r²SCAN+rVV10 single point, 78 runs: from 5 s (54 atoms, 6 k-points) to 16 s (90 atoms, 6 k-points) on 16 vCPUs (AMD EPYC), summing to 11 min.", "r²SCAN+rVV10 single point, 4 runs (54 atoms, 4 k-points): 15 s each on 4 vCPUs (AMD EPYC), summing to 60 s.", "r²SCAN DFPT permittivity and Born charges with their ground state (18 atoms, 48 k-points, further k-points of its own for the field's response): 9 s on 16 vCPUs (AMD EPYC).", "phono3py and FourPhonon, phonon Boltzmann transport with three-phonon scattering and randomly sampled four-phonon processes, after a fit of force constants to given forces (18 atoms, 441 three-phonon q-points): 5.2 min on 16 vCPUs (AMD EPYC).", "Together these used 4.5 vCPU-hours."]}}